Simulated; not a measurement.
{"formula": "Sc2ZrIr9", "space_group": "P4/mmm", "property": "Mössbauer parameters", "of": {"nucleus": "193Ir"}, "method": {"name": "r²SCAN", "program": "dft", "known_error": "These runs use's own PAW data, which differ from the ground state's."}, "notes": ["Spin–orbit coupling is left out, which can move the gradients at and beside Ir. In our tests it moved some heavy elements' by next to nothing, and Bi's in Bi₂Se₃ by over half."], "caution": "Some of these results are doubtful; see the notes after them.", "values": {"sites": {"Ir1": {"isomer_shift_mm_per_s": 0.67, "quadrupole_splitting_mm_per_s": -1.16, "Vzz_1e21_V_per_m2": -7.53, "asymmetry": 0, "Vzz_axis": "along c"}, "Ir2": {"isomer_shift_mm_per_s": 0.66, "quadrupole_splitting_mm_per_s": -1.19, "Vzz_1e21_V_per_m2": -7.63, "asymmetry": 0.28, "Vzz_axis": "at right angles to c"}, "Ir3": {"isomer_shift_mm_per_s": 0.65, "quadrupole_splitting_mm_per_s": -0.84, "Vzz_1e21_V_per_m2": -5.47, "asymmetry": 0, "Vzz_axis": "along c"}, "Ir4": {"isomer_shift_mm_per_s": 0.65, "quadrupole_splitting_mm_per_s": -0.97, "Vzz_1e21_V_per_m2": -6.27, "asymmetry": 0.0, "Vzz_axis": "at right angles to c"}}, "mean_isomer_shift_mm_per_s": 0.65}, "structure": {"cell": {"a": 3.935, "c": 11.768}, "sites": [["Sc", "2g", 0, 0, 0.3347], ["Zr", "1a", 0, 0, 0], ["Ir", "1c", 0.5, 0.5, 0], ["Ir", "2e", 0, 0.5, 0.5], ["Ir", "2h", 0.5, 0.5, 0.3338], ["Ir", "4i", 0, 0.5, 0.1682]], "relaxed_in": "r²SCAN", "starting_structure": "a guess, made by putting other elements into another crystal's structure, and relaxing or resizing it with learned potentials"}, "ground_state": {"method": "r²SCAN", "program": "dft", "energy_above_hull_meV_per_atom": 10, "magnetic_order": "none"}, "notes_on_the_results": {"notes": ["The parameters are for atoms at rest. Velocities are for the γ ray of 73 keV. The splitting has the sign of eQVzz, for the ground level's tabulated quadrupole moment Q of +751 mb (Stone, IAEA, INDC(NDS)-0833, 2021). A site's number counts its element's sites in the structure's order.", "At Ir4, a coarser mesh of k-points changes the quadrupole splitting by 0.06 mm/s.", "By Löwdin's projections in the DFT code, Ir1's d orbitals hold 7.95 electrons, and dxy + dx²−y² − (dxz + dyz)/2 − dz² is +0.10, with z along the axis of Vzz; Ir2's d orbitals hold 7.97 electrons, and dxy + dx²−y² − (dxz + dyz)/2 − dz² is +0.14, with z along the axis of Vzz; Ir4's d orbitals hold 7.96 electrons, and dxy + dx²−y² − (dxz + dyz)/2 − dz² is +0.12, with z along the axis of Vzz. These counts move charge from anions to cations, so they compare only between sites with like neighbours, and to about 0.03 electron. A positive imbalance makes Vzz more positive, but uneven p orbitals, which aren't counted, often outweigh it.", "The isomer shift is against Ir metal, from the density at the nucleus by a straight line that is fitted to the measured shifts of 7 sites. So few sites make the known error itself unsure, and five of them are complex ions, which we calculated in salts of our own choice."]}, "run_times": {"this_property": ["r²SCAN single point with electric field gradients (12 atoms, 1,014 k-points): 84 s on 4 vCPUs (Intel Xeon).", "r²SCAN single point with electric field gradients on a coarser k-mesh as a check (12 atoms, 486 k-points): 50 s on 4 vCPUs (Intel Xeon).", "r²SCAN single point (12 atoms, 486 k-points): 41 s on 4 vCPUs (AMD EPYC).", "Together these used 12 vCPU-minutes."]}}